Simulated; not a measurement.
{"formula": "CrMnRuSi", "space_group": "I-4m2", "property": "orbital make-up of the electronic states", "method": {"name": "r²SCAN, with Löwdin's projections of the states", "program": "our DFT code", "known_error": "In our tests on 61 crystals, our DFT code and VASP agreed within 0.05 eV on a centre and 1 point on a share nine times in ten, but another choice of orbitals often changes a share by 10 to 60% of itself, and typically moves a centre by 0.1 eV, or by 0.3 for an early metal's d and 0.7 for a metal's p."}, "notes": ["Our DFT code projects the states on free atoms' orbitals, made orthogonal by Löwdin's method, and our own script averages over energy, so counts and shares are approximate.", "A shell's centre is the mean energy of the middle 80% of its filled states, over all its element's atoms, and its marks are the means around their 10% and 90% points. Its count includes its share of the bonds, so a formally empty shell has one too.", "Energies are from the Fermi level, and states are counted down to −12 eV, or −17 for Cr 3d and Si 3p. A shell may have gaps between its marks, so its centre is a mean and needn't be a level. Weight in a distant band can pull a mark far out, and the centre too.", "Densities of states are of both spins, and are converged to about 5%, except beside narrow peaks and in dips. Those at the Fermi level are averaged over about 0.1 eV, so beside a steep edge they take in its tail.", "The rest of the states lies in shells that aren't named, such as most elements' outer s, or in no orbital, as between the atoms. Most metals' empty p shells aren't projected on, so their neighbours' counts and shares take in part of that weight.", "The remaining notes are on the crystal's structure and ground state.", "r²SCAN puts the magnetic metals Cr, Fe and Co too low in energy beside many of their compounds, so one that has been made can seem unstable, most of all where that element is among its competing phases.", "r²SCAN can give a metal moments that are too large, or that the real one lacks, and can choose the wrong order."], "values": {"filled_shells": {"Cr 3d": {"electrons_per_atom": 5.1, "centre_eV": -2.15, "lower_mark_eV": -4.8, "upper_mark_eV": -0.5}, "Mn 3d": {"electrons_per_atom": 5.6, "centre_eV": -2.87, "lower_mark_eV": -4.8, "upper_mark_eV": -1.0}, "Ru 4d": {"electrons_per_atom": 7.5, "centre_eV": -2.74, "lower_mark_eV": -5.2, "upper_mark_eV": -0.7}, "Si 3p": {"electrons_per_atom": 3.1, "centre_eV": -4.13, "lower_mark_eV": -6.2, "upper_mark_eV": -1.0}}, "states_at_the_fermi_level_per_eV_per_atom": 0.44, "mean_states_per_eV_per_atom_in_ranges_from_the_fermi_level": {"−1.5 to 0 eV": 0.94, "−0.3 to 0 eV": 0.66, "0 to 0.3 eV": 0.36, "0 to 1.5 eV": 0.49}, "shares_at_the_fermi_level_percent": {"Cr 3d": 34, "Ru 4d": 28, "Mn 3d": 18, "Si 3p": 10, "the rest": 11}, "states_at_the_fermi_level_per_eV_per_atom_of_its_element": {"Cr 3d": 0.6, "Mn 3d": 0.31, "Ru 4d": 0.49, "Si 3p": 0.17}}, "structure": {"cell": {"a": 3.719, "c": 7.516}, "sites": [["Cr", "2a", 0, 0, 0], ["Mn", "2c", 0, 0.5, 0.25], ["Ru", "2d", 0, 0.5, 0.75], ["Si", "2b", 0, 0, 0.5]], "relaxed_in": "r²SCAN", "starting_structure": "a calculated one from the Open Quantum Materials Database"}, "ground_state": {"method": "r²SCAN", "program": "our DFT code", "energy_above_hull_meV_per_atom": 101, "magnetic_order": "ferrimagnetic"}, "notes_on_the_results": {"notes": ["Within 1.5 eV of the Fermi level the density of states, per eV and atom and averaged over about 0.1 eV, is highest (1.14) at −0.80 eV. Within 1.5 eV of the Fermi level it is lowest (0.26) at +0.40 eV.", "The remaining notes are on the crystal's structure and ground state.", "The crystal's relaxation began in space group F-43m with 4 atoms in the primitive cell, and didn't keep that symmetry."]}, "run_times": {"this_property": ["Our DFT code, r²SCAN single point with density of states (4 atoms, 11×11×11 k-mesh, 20×20×20 k-mesh for the density of states, spin-polarised): 3.5 min on 4 vCPUs (Intel Xeon)."]}}